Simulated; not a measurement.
{"material": "amorphous Ge₁₈S₈₂", "family": "infrared chalcogenide glasses", "design": {"base": "S", "second": "Ge", "second_percent": 18, "third": null, "third_percent": 0, "fourth": null, "fourth_percent": 0}, "nominal_atomic_percent": {"Ge": 18.0, "S": 82.0}, "method": "One cell of this glass, which learned potentials quenched from the melt and DFT then relaxed. One cell's values scatter about the glass's. The melts were cooled under a load, which was chosen to bring six trial glasses near their measured densities. So fast a quench leaves more disorder than a real glass has, and the composition may really crystallise or unmix. VASP then calculated the cells in r²SCAN+rVV10 at one k-point, without spin. A cell counts as relaxed if no force is over 0.15 eV/Å. A learned potential proposes how the ions follow a strain or a field, and directions in which it slides are pinned. That can leave one cell's modulus a fifth too high. The moduli are Voigt's averages, an upper bound. Neighbours are counted within 0.4 Å of the sum of their covalent radii but not across four-membered rings, and their means are over the atoms. The mean bond length averages each kind of bond's median. The formation energy is from the elements' crystals and molecules, whose runs had their own cutoff and k-meshes, with no correction. The electrons' responses are plain r²SCAN's. The spectrum is of independent electrons on a finer mesh, with the empty bands raised by HSE06's shift. Tauc's line is fitted where α is 100,000 to 400,000 per cm. The index is at 1550 nm, from that spectrum alone. The index leaves out the defects' absorption, below the Tauc gap or under 0.25 eV in r²SCAN. A nearly gapless cell's index can be a fifth from the others'.", "check_against_measurements": {"summary": "Against measurements on chalcogenide films and glasses, this method's mean error, and its root-mean-square error in a change, were: density 3% low and 4% (32 cases, and 1 with no value); Young's modulus 14% low and 20% (32 cases); index 7% high and 11% (18 cases); dielectric constant κ 4% high and 24% (8 cases, and 2 with no value); Tauc gap 22% low and 29% (27 cases). Over amorphous materials of all sorts, they were 1% high and 2% for 50 bond lengths, and 1% high and 13% for 53 coordination numbers. Between like materials the Tauc gap did no better than predicting no change. There were too few cases to judge dielectric constant κ. No formation energy or thermal conductivity was compared.", "properties": {"density": {"bar": "met", "least_change_taken_as_resolved": "10%"}, "Young's modulus": {"bar": "missed, with an error in a change of 20%, against a bar of 13% and 44% for predicting no change", "least_change_taken_as_resolved": "22%"}, "refractive index": {"bar": "missed, with an error in a change of 11%, against a bar of 3.5% and 22% for predicting no change", "least_change_taken_as_resolved": "13%"}, "mean bond length": {"bar": "missed, with an error in a change of 2.7% among films, against a bar of 2% and 22% for predicting no change", "least_change_taken_as_resolved": "4%"}, "mean coordination number": {"bar": "missed, with an error in a change of 13% (15% among films), against a bar of 10% and 69% for predicting no change", "least_change_taken_as_resolved": "17%"}}, "failed": {"Tauc gap, between like materials": "an error in a change of 29%, against a bar of 9% and 24% for predicting no change"}}, "atoms_in_the_cell": {"Ge": 18, "S": 82}, "density_g_per_cm3": 2.379, "youngs_modulus_gpa": 12.986, "mean_coordination": 2.36, "mean_bond_length_angstrom": 2.169, "formation_energy_ev_per_atom": -0.113, "static_dielectric_constant": 5.365, "refractive_index": 2.057, "tauc_gap_ev": 2.355, "bulk_modulus_gpa": 8.798, "shear_modulus_gpa": 5.178, "electronic_dielectric_constant": 4.297, "hse06_gap_between_levels_at_gamma_ev": 2.488, "failures": [], "structure_from_the_learned_potential": {"cubic_cell_side_angstrom": 13.869, "positions_angstrom": {"Ge": [[3.889, 11.343, 1.64], [0.233, 1.413, 4.655], [5.754, 1.672, 0.605], [1.964, 10.022, 4.184], [5.599, 0.873, 6.846], [7.255, 0.29, 9.75], [6.322, 10.551, 10.176], [12.014, 7.244, 0.319], [13.302, 9.473, 6.407], [9.498, 6.972, 12.251], [1.437, 4.231, 2.984], [8.223, 0.464, 4.705], [0.26, 7.031, 4.532], [8.338, 0.452, 12.987], [11.895, 4.549, 11.914], [4.153, 13.064, 9.359], [2.196, 1.169, 7.406], [13.618, 10.234, 1.323]], "S": [[5.713, 10.327, 0.786], [6.295, 13.655, 13.467], [7.972, 7.756, 10.835], [3.629, 6.201, 1.009], [2.435, 8.377, 10.635], [5.267, 7.554, 9.167], [9.858, 5.067, 11.155], [4.542, 4.964, 4.464], [13.458, 9.656, 10.086], [2.352, 4.61, 0.96], [13.371, 5.277, 10.38], [11.848, 11.136, 6.563], [0.491, 11.296, 3.133], [13.145, 1.793, 13.356], [3.173, 13.394, 0.911], [7.885, 12.023, 9.587], [6.791, 8.815, 5.095], [13.216, 7.654, 7.736], [4.848, 8.206, 5.382], [0.712, 2.145, 2.609], [7.527, 2.238, 1.872], [4.945, 6.244, 6.009], [13.372, 5.305, 3.382], [4.93, 12.655, 7.297], [6.951, 9.218, 11.895], [8.725, 12.506, 5.918], [2.03, 13.646, 9.164], [12.528, 8.542, 4.527], [2.608, 4.328, 4.913], [11.677, 2.323, 12.022], [2.114, 7.872, 3.603], [3.938, 11.021, 3.855], [13.021, 12.511, 7.591], [1.926, 0.184, 5.428], [8.279, 5.418, 4.758], [12.398, 5.061, 0.149], [13.726, 3.173, 6.003], [7.538, 4.063, 6.114], [10.254, 7.594, 1.664], [12.772, 11.252, 11.233], [6.069, 1.061, 4.693], [9.306, 6.476, 7.326], [1.023, 11.072, 13.526], [0.044, 8.027, 1.096], [8.678, 1.409, 10.992], [4.048, 1.042, 1.95], [4.346, 11.37, 10.794], [4.064, 2.398, 7.384], [2.665, 10.011, 0.284], [5.214, 0.865, 10.343], [5.369, 3.184, 12.837], [5.499, 5.42, 1.351], [11.464, 10.785, 1.365], [11.146, 11.812, 10.128], [11.703, 13.362, 8.886], [2.318, 2.093, 12.287], [11.239, 13.114, 13.128], [11.331, 8.197, 12.303], [1.344, 5.132, 11.255], [8.917, 6.507, 0.54], [10.133, 5.741, 5.58], [1.582, 10.101, 9.889], [6.306, 4.914, 13.411], [0.357, 2.371, 7.833], [9.403, 11.701, 4.108], [7.227, 10.256, 2.153], [2.278, 3.384, 10.69], [0.704, 0.837, 12.238], [3.24, 7.504, 8.943], [6.08, 9.265, 8.358], [8.995, 2.186, 0.418], [1.551, 10.217, 6.36], [9.345, 12.348, 13.104], [12.295, 0.131, 4.397], [11.787, 12.818, 1.219], [0.728, 6.543, 6.699], [8.426, 4.76, 7.961], [8.608, 13.165, 2.841], [7.597, 1.273, 7.772], [7.229, 8.433, 3.128], [11.125, 1.607, 3.556], [9.732, 2.174, 4.919]]}}, "structure_relaxed_by_dft": {"cubic_cell_side_angstrom": 14.006, "positions_angstrom": {"Ge": [[3.793, 11.333, 1.561], [0.32, 1.405, 4.653], [5.886, 1.332, 0.724], [2.013, 10.053, 4.152], [5.725, 0.897, 6.946], [7.293, 0.295, 9.906], [6.258, 10.712, 10.281], [11.979, 7.423, 0.338], [13.588, 9.523, 6.497], [9.548, 7.25, 12.27], [1.542, 4.289, 3.059], [8.382, 0.288, 4.857], [0.32, 7.063, 4.572], [8.474, 0.286, 13.097], [11.859, 4.694, 12.128], [4.174, 13.275, 9.46], [2.279, 1.227, 7.442], [13.629, 10.363, 1.376]], "S": [[5.583, 10.27, 0.687], [6.454, 13.522, 13.588], [8.103, 8.076, 10.781], [3.937, 6.191, 1.209], [2.456, 8.608, 10.763], [5.249, 7.736, 9.248], [9.848, 5.245, 11.308], [4.7, 5.037, 4.651], [13.543, 9.715, 10.092], [2.465, 4.776, 1.048], [13.364, 5.404, 10.599], [12.213, 11.278, 6.568], [0.508, 11.355, 3.171], [13.134, 1.969, 13.618], [3.176, 13.42, 0.894], [7.895, 12.153, 9.793], [6.78, 8.867, 5.009], [13.59, 7.685, 7.823], [4.859, 8.308, 5.455], [0.86, 2.19, 2.626], [7.686, 1.874, 1.966], [4.954, 6.38, 6.164], [13.578, 5.333, 3.409], [4.982, 12.831, 7.411], [6.921, 9.341, 11.954], [8.583, 12.379, 6.044], [2.057, 13.909, 9.256], [12.732, 8.591, 4.636], [2.755, 4.333, 4.967], [11.681, 2.448, 12.245], [2.13, 7.908, 3.529], [3.974, 11.064, 3.783], [13.437, 12.605, 7.573], [2.017, 0.19, 5.483], [8.241, 5.393, 4.53], [12.336, 5.222, 0.228], [13.944, 3.192, 5.969], [7.783, 4.277, 6.327], [10.172, 7.878, 1.585], [12.787, 11.274, 11.241], [6.275, 1.108, 4.814], [9.13, 6.924, 7.153], [0.857, 11.173, 13.672], [13.87, 8.143, 1.212], [8.74, 1.387, 11.16], [4.197, 0.726, 2.085], [4.285, 11.557, 10.888], [4.175, 2.429, 7.45], [2.477, 10.05, 0.232], [5.251, 0.905, 10.502], [5.455, 2.972, 13.212], [5.67, 5.172, 1.626], [11.516, 11.084, 1.486], [11.364, 12.077, 10.025], [12.176, 13.56, 8.877], [2.205, 2.244, 12.52], [11.454, 13.209, 13.145], [11.464, 8.346, 12.384], [1.204, 5.257, 11.465], [8.793, 6.931, 0.382], [9.737, 6.592, 5.218], [1.538, 10.239, 9.941], [6.54, 4.563, 13.885], [0.465, 2.484, 7.827], [9.504, 11.655, 4.302], [7.132, 10.24, 2.018], [2.121, 3.495, 10.897], [0.59, 0.995, 12.549], [3.225, 7.625, 9.111], [5.983, 9.481, 8.416], [9.083, 1.986, 0.455], [1.713, 10.221, 6.354], [9.603, 12.371, 13.088], [12.554, 0.058, 4.334], [11.936, 13.067, 1.151], [0.942, 6.616, 6.71], [9.23, 4.877, 7.573], [8.646, 13.063, 2.999], [7.693, 1.274, 7.933], [7.101, 8.446, 3.026], [11.239, 1.475, 3.61], [9.955, 1.954, 5.104]]}}, "run_times": ["melt and quench on a learned NEP in LAMMPS, and an anneal on PET-MAD-S 1.6, 6 runs (100 atoms): 904 to 1,274 s each on 4 vCPUs (AMD EPYC, Intel Xeon).", "r²SCAN+rVV10 relaxation in VASP, 6 runs (100 atoms): 247 to 1,029 s each on 16 vCPUs (AMD EPYC, Intel Xeon).", "r²SCAN response to a field in VASP, 4 runs (100 atoms): 1,611 to 2,127 s each on 16 vCPUs (AMD EPYC, Intel Xeon).", "r²SCAN+rVV10 force constants in VASP, 4 runs (100 atoms): 621 to 966 s each on 16 vCPUs (AMD EPYC, Intel Xeon).", "r²SCAN+rVV10 elastic constants in VASP, 6 runs (100 atoms): 717 to 1,658 s each on 16 vCPUs (AMD EPYC, Intel Xeon).", "HSE06 levels in VASP, 4 runs (100 atoms): 132 to 223 s each on 16 vCPUs (AMD EPYC, Intel Xeon).", "r²SCAN optical spectrum in VASP, 4 runs (100 atoms): 341 to 470 s each on 16 vCPUs (AMD EPYC, Intel Xeon)."]}